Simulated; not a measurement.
{"formula": "Li2BaZrF8", "space_group": "I-4", "property": "band gap", "method": {"name": "HSE06, without phonons or spin–orbit coupling, but for the values that name the coupling", "program": "dft"}, "notes": ["Coordinates of k are in the reciprocal axes of the conventional cell."], "values": {"band_gap_eV": 8.35, "gap_type": "indirect", "valence_top_at": "Γ", "conduction_bottom_at": "zone-boundary point k = (0.5, 0.5, 0)", "least_direct_gap_eV": 8.45, "least_direct_gap_at": "Γ", "band_gap_with_spin_orbit_eV": 8.34}, "structure": {"cell": {"a": 5.223, "c": 11.506}, "sites": [["Li", "2a", 0, 0, 0], ["Li", "2c", 0, 0.5, 0.25], ["Ba", "2b", 0, 0, 0.5], ["Zr", "2d", 0, 0.5, 0.75], ["F", "8g", 0.1119, 0.2806, 0.9046], ["F", "8g", 0.1838, 0.792, 0.3056]], "relaxed_in": "r²SCAN", "starting_structure": "a guess, made by putting other elements into a structure that a learned potential had relaxed, and scaling its cell"}, "ground_state": {"method": "r²SCAN", "program": "dft", "energy_above_hull_meV_per_atom": 51, "band_gap_eV": 6.78, "magnetic_order": "none"}, "notes_on_the_results": {"notes": ["The gap with spin–orbit coupling is HSE06's, less the 0.01 eV that the coupling takes from the gap in r²SCAN on this structure."], "on_the_method": {"known_error": "In our tests on 19 halides to which it gave over 6 eV, HSE06 was 2 eV narrower than the measured gap on average."}}, "run_times": {"this_property": ["HSE06 single point with band energies (12 atoms, 32 k-points, bands at 2 k-points): 18 s on 16 vCPUs (Intel Xeon).", "r²SCAN+SOC single point with band energies (12 atoms, 75 k-points, with a search for the band edges over many further k-points): 21 s on 16 vCPUs (Intel Xeon).", "Together these used 10 vCPU-minutes.", "Of these, the runs added for a study of the band edges with spin–orbit coupling (methods run: r²SCAN+SOC) used 5.6 vCPU-minutes.", "A calculation may also rest on runs that weren't added for it."]}}